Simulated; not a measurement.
{"formula": "La4Au3Ga", "space_group": "Pmm2", "property": "orbital make-up of the electronic states", "method": {"name": "r²SCAN, with Löwdin's projections of the states", "program": "our DFT code", "known_error": "In our tests on 61 crystals, our DFT code and VASP agreed within 0.05 eV on a centre and 1 point on a share nine times in ten, but another choice of orbitals often changes a share by 10 to 60% of itself, and typically moves a centre by 0.1 eV, or by 0.3 for an early metal's d and 0.7 for a metal's p."}, "notes": ["Our DFT code projects the states on free atoms' orbitals, made orthogonal by Löwdin's method, and our own script averages over energy, so counts and shares are approximate.", "A shell's centre is the mean energy of the middle 80% of its filled states, over all its element's atoms, and its marks are the means around their 10% and 90% points. Its count includes its share of the bonds, so a formally empty shell has one too.", "Energies are from the Fermi level, and states are counted down to −12 eV, or −17 for La 5d, Ga 4s and Ga 4p. A shell may have gaps between its marks, so its centre is a mean and needn't be a level. Weight in a distant band can pull a mark far out, and the centre too.", "Densities of states are of both spins, and are converged to about 5%, except beside narrow peaks and in dips. Those at the Fermi level are averaged over about 0.1 eV, so beside a steep edge they take in its tail.", "The rest of the states lies in shells that aren't named, such as most elements' outer s, or in no orbital, as between the atoms. Most metals' empty p shells aren't projected on, so their neighbours' counts and shares take in part of that weight.", "The d shell of La is wide enough to take in part of the neighbours' states, so its weight in the filled states and at the Fermi level can be too high.", "The f shell of La is empty in the free atom, so its count is mixed in from other states, and its weight in the filled states and at the Fermi level depends much on the projection.", "These states are calculated without spin–orbit coupling, which would split Au 5d."], "structure": {"cell": {"a": 4.097, "b": 4.716, "c": 11.55}, "sites": [["La", "1a", 0, 0, 0], ["La", "1b", 0, 0.5, 0.2723], ["La", "1c", 0.5, 0, 0.5024], ["La", "1d", 0.5, 0.5, 0.7741], ["Au", "1a", 0, 0, 0.7223], ["Au", "1b", 0, 0.5, 0.5507], ["Au", "1c", 0.5, 0, 0.2194], ["Ga", "1d", 0.5, 0.5, 0.0565]], "relaxed_in": "r²SCAN", "starting_structure": "a calculated one from the Alexandria database"}, "values": {"filled_shells": {"La 5d": {"electrons_per_atom": 2.2, "centre_eV": -2.09, "lower_mark_eV": -5.6, "upper_mark_eV": -0.2}, "La 4f": {"electrons_per_atom": 0.2, "centre_eV": -1.85, "lower_mark_eV": -5.3, "upper_mark_eV": -0.1}, "Au 5d": {"electrons_per_atom": 9.5, "centre_eV": -5.04, "lower_mark_eV": -5.7, "upper_mark_eV": -4.4}, "Ga 4s": {"electrons_per_atom": 1.2, "centre_eV": -5.86, "lower_mark_eV": -6.9, "upper_mark_eV": -3.4}, "Ga 4p": {"electrons_per_atom": 2.2, "centre_eV": -1.36, "lower_mark_eV": -4.3, "upper_mark_eV": -0.3}}, "states_at_the_fermi_level_per_eV_per_atom": 0.85, "mean_states_per_eV_per_atom_in_ranges_from_the_fermi_level": {"−1.5 to 0 eV": 0.72, "−0.3 to 0 eV": 0.81, "0 to 0.3 eV": 0.91, "0 to 1.5 eV": 1.13}, "shares_at_the_fermi_level_percent": {"La 5d": 60, "Ga 4p": 13, "La 4f": 7, "Au 5d": 3, "the rest": 18}, "states_at_the_fermi_level_per_eV_per_atom_of_its_element": {"La 5d": 1.02, "La 4f": 0.12, "Au 5d": 0.057, "Ga 4s": 0.027, "Ga 4p": 0.85}}, "ground_state": {"method": "r²SCAN", "program": "our DFT code", "energy_above_hull_meV_per_atom": 35, "magnetic_order": "none"}, "notes_on_the_results": {"notes": ["Within 1.5 eV of the Fermi level the density of states, per eV and atom and averaged over about 0.1 eV, is highest (1.53) at +0.80 eV. Within 1.5 eV of the Fermi level it is lowest (0.42) at the lower end of that range."]}, "run_times": {"this_property": ["Our DFT code, r²SCAN single point with density of states (8 atoms, 216 k-points, 1,344-point k-mesh for the density of states): 54 s on 16 vCPUs (AMD EPYC)."]}}